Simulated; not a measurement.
{"formula": "SrCaSi4", "space_group": "I-4m2", "property": "optical response and colour of a metal", "method": {"name": "r²SCAN", "program": "dft", "known_error": "In our tests on 21 metals, its reflectance near 633 nm missed the measured one by 4 percentage points in the median, but by 19 to 28 in copper, TiN and AuAl₂, and in an earlier test by 38 in VN."}, "notes": ["The spectrum is that of independent particles, without local fields or spin–orbit coupling. The free electrons' damping isn't calculated, but taken as 0.1 eV. The transitions between bands are smeared by 0.1 eV, and their lifetimes, which would smooth peaks and dips, are left out.", "A reflectance is a flat surface's at normal incidence, and the colour is that of its mirror reflection in daylight. They and ε are means over polarisations. The film is free-standing and has that mean ε, and the sunlight is AM1.5G. The sphere is far smaller than the wavelength, and a value for a range is a mean over photon energy. The dip is the lowest clear local minimum from 390 to 750 nm, and its place is only rough.", "The lowest plasmon is taken as the first energy at which ε₁ rises through zero with an ε₂ under 2, or under 5 if that zero is sharp. The strongest peak of energy loss can lie far higher. Over 8 eV ε₁ often grazes zero, so the plasmon can be many eV wide, and another zero could have counted. Its energy hasn't been tested against measurement."], "caution": "The crystal's structure or ground state is in some doubt; see the notes after the results.", "structure": {"cell": {"a": 4.357, "c": 13.663}, "sites": [["Sr", "2a", 0, 0, 0], ["Ca", "2c", 0, 0.5, 0.25], ["Si", "4e", 0, 0, 0.4143], ["Si", "4f", 0, 0.5, 0.6665]], "relaxed_in": "r²SCAN", "starting_structure": "a calculated one from the Alexandria database"}, "values": {"unscreened_plasma_energy_of_free_electrons_eV": 3.91, "least_unscreened_plasma_energy_over_polarisations_eV": 3.0, "polarisation_of_plasmon_and_onset": "across c", "lowest_plasmon_eV": 14.35, "interband_onset_eV": null, "reflectance_percent": {"450 nm": 39, "550 nm": 41, "633 nm": 55, "650 nm": 58}, "permittivity_at_633_nm": {"ε1": -3.5, "ε2": 11}, "dip_in_reflectance": {"wavelength_nm": 490, "reflectance_percent": 37}, "interband_ε2": {"0.5 eV": 39, "0.75 eV": 42, "1 eV": 42, "1.25 eV": 26, "1.5 eV": 18, "2 eV": 10, "3 eV": 11, "5 eV": 7.7}, "plasmonic_quality_−ε1/ε2_at_633_nm": 0.33, "colour_CIELAB": {"L*": 72, "a*": 10, "b*": 6, "C*": 12}, "sunlight_absorbed_by_an_opaque_piece_percent": 42, "daylight_through_a_10_nm_film_percent": 42, "width_of_hyperbolic_range_eV": 0.0, "absorption_of_a_small_sphere_in_water_um2_per_um3": {"400 to 700 nm": 22, "700 to 1350 nm": 5.1}, "mean_interband_ε2_from_800_to_2500_nm": 34}, "ground_state": {"method": "r²SCAN", "program": "dft", "energy_above_hull_meV_per_atom": 24, "magnetic_order": "none"}, "notes_on_the_results": {"notes": ["The free electrons' plasma energy is 3.91 eV (4.3 across c and 3.0 along c). The plasmon is given for light polarised across c, where the crystal conducts best. That polarisation's ε₁ first rises through zero at 2.35 eV, but with an ε₂ of 6.2 that is too damped to count as a plasmon. The lowest zero that is sharp, or has little loss, is the plasmon at 14.35 eV.", "Up to 8 eV, the mean ε₂ of the transitions between bands has a local peak of 13 at 4.0 eV. For light polarised across c, the ε₂ of the transitions between bands is already over 1 at 0.3 eV, the lowest energy that is looked at, so no onset is given. A clear window, in which it stays under 1 just above the plasmon, is looked for only where the plasmon lies under 5 eV.", "At 633 nm, by axis, ε is −5.4 + 7.3i across c and 0.38 + 17i along c. Depending on the polarisation, it reflects 58% across c and 51% along c, a contrast of 7 points.", "Between 0.5 and 5 eV, a small sphere of it in water absorbs with its most prominent peak at 2.18 eV, where its cross-section for each volume is 28 μm² per μm³ and ε is −2.2 + 6.3i for the polarisation that absorbs most. By 5 eV that cross-section has risen further, to 68. The sphere's plasmon needs ε₁ near −3.5 and a small ε₂.", "From 0.53 eV to 1.69 eV, ε₁ is negative for one polarisation and positive for another, and that is the widest of several such stretches. But to count as hyperbolic it has to be larger in size than ε₂ in both, and no such range is 0.05 eV wide. Within that stretch it comes nearest at 1.06 eV, where ε is −30 + 44i across c and 24 + 34i along c.", "The remaining notes are on the crystal's structure and ground state.", "Another structure of this formula, one from the Materials Project in space group P-3m1, lies 8 meV per atom below the crystal."]}, "run_times": {"this_property": ["r²SCAN single point with independent-particle optics (6 atoms, 512 k-points, 67 bands, k·p interpolation between the k-points): 54 s on 4 vCPUs (Intel Xeon)."]}}